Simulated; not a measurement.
{"formula": "RhPtZnGa", "space_group": "Pmmm", "property": "electric field gradients and quadrupole couplings", "method": {"name": "r²SCAN", "program": "our DFT code", "known_error": "These runs use's own PAW data, which differ from the ground state's."}, "notes": ["The gradients are for atoms at rest. Vzz is the tensor's principal value of largest size. A coupling is the size of eQVzz/h, for the isotope's tabulated quadrupole moment Q (Stone, IAEA, INDC(NDS)-0833, 2021).", "Spin–orbit coupling is left out, which can move the gradients at and beside Pt. In our tests it moved some heavy elements' by next to nothing, and Bi's in Bi₂Se₃ by over half.", "We haven't compared a gradient at Pt with measurement, so the known error doesn't cover it."], "caution": "Some of these results are doubtful; see the notes after them.", "structure": {"cell": {"a": 3.298, "b": 4.076, "c": 4.131}, "sites": [["Rh", "1a", 0, 0, 0], ["Pt", "1g", 0, 0.5, 0.5], ["Zn", "1d", 0.5, 0, 0.5], ["Ga", "1f", 0.5, 0.5, 0]], "relaxed_in": "r²SCAN", "starting_structure": "a calculated one from the Alexandria database"}, "values": {"sites": {"Rh": {"Vzz_1e21_V_per_m2": -4.16, "asymmetry": 0.53}, "Pt": {"Vzz_1e21_V_per_m2": 19.8, "asymmetry": 0.43, "Vzz_axis": "along a"}, "Zn": {"Vzz_1e21_V_per_m2": -2.5, "asymmetry": 0.12, "isotope": "67Zn", "quadrupole_coupling_size_MHz": 7.37, "highest_NQR_line_MHz": 2.21}, "Ga": {"Vzz_1e21_V_per_m2": 2.05, "asymmetry": 0.18, "isotope": "69Ga", "quadrupole_coupling_size_MHz": 8.49, "highest_NQR_line_MHz": 4.27}}}, "ground_state": {"method": "r²SCAN", "program": "our DFT code", "energy_above_hull_meV_per_atom": 37, "magnetic_order": "none"}, "repeats": [{"of": "a calculation of field gradients", "report": ["Electric field gradients at Pt, by VASP in r²SCAN, for the crystal at rest. Vzz is the tensor's principal value of largest size, in 10²¹ V/m², and η its asymmetry. Every atom is held where it was in our DFT code's calculation of the field gradients.", "Pt: Vzz = +24.0 along a and η = 0.27.", "Vzz at other sites: Rh −3.93, Zn −2.16, Ga +1.81.", "Spin–orbit coupling is left out, which can move the gradients at and beside Pt.", "The number of sites follows from the structure, which the repeat holds, so it isn't checked.", "In our repeats of about 150 crystals, VASP's gradients of over 10²¹ V/m² at Os to Hg differed in size from those of our DFT code by a median 19%, and were the larger four times in five."]}], "notes_on_the_results": {"notes": ["By Löwdin's projections in our DFT code, Pt's d orbitals hold 9.15 electrons, and dxy + dx²−y² − (dxz + dyz)/2 − dz² is −0.04, with z along the axis of Vzz. These counts move charge from anions to cations, so they compare only between sites with like neighbours, and to about 0.03 electron. A positive imbalance makes Vzz more positive, but uneven p orbitals, which aren't counted, often outweigh it.", "The gradient at Pt is what is left of large parts that cancel.", "At Rh, Zn and Ga, a coarser mesh of k-points may change the gradient by up to a quarter, or by 0.04 × 10²¹ V/m² where it is small."]}, "run_times": {"this_property": ["Our DFT code, r²SCAN single point with electric field gradients (4 atoms, 17,328 k-points): 2.0 min on 4 vCPUs (Intel Xeon).", "Our DFT code, r²SCAN single point with electric field gradients on a coarser k-mesh as a check (4 atoms, 6,664 k-points): 48 s on 4 vCPUs (Intel Xeon).", "Our DFT code, r²SCAN single point (4 atoms, 3,696 k-points): 29 s on 4 vCPUs (AMD EPYC).", "Together these used 13 vCPU-minutes."]}}